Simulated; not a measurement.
{"formula": "AcSF", "space_group": "P4/nmm", "property": "spin–orbit splittings at the band edges", "method": {"name": "r²SCAN with spin–orbit coupling", "program": "dft", "known_error": "In our tests on 11 semiconductors with no atom heavier than tellurium, r²SCAN's split-off energies were typically 5% under the measured ones (in Carrier and Wei, arXiv:cond-mat/0403409), while its gaps are usually too narrow, and its spin splittings have had only one test against measurement (Sakano et al., arXiv:1205.3005)."}, "notes": ["The bands, and so the gap, were made self-consistent with spin–orbit coupling, with no atom moved.", "The crystal has an inversion, which with time reversal keeps every level twofold, so no band's spins are split.", "The remaining notes are on the crystal's structure and ground state.", "The gap in r²SCAN is typically 20 to 30% too narrow, by our tests."], "values": {"r²SCAN_gap_without_the_coupling_eV": 2.4, "r²SCAN_gap_with_the_coupling_eV": 2.33, "valence_top_at": "Γ", "conduction_bottom_at": "Γ", "valence_split_off_energy_eV": 0.33, "valence_spin_splitting_meV": 0, "valence_spin_splitting_coefficient_α_eV_Å": 0, "conduction_spin_splitting_meV": 0, "conduction_spin_splitting_coefficient_α_eV_Å": 0}, "structure": {"origin_choice": 2, "cell": {"a": 4.218, "c": 7.1}, "sites": [["Ac", "2c", 0.25, 0.25, 0.2299], ["S", "2c", 0.25, 0.25, 0.6566], ["F", "2a", 0.75, 0.25, 0]], "relaxed_in": "r²SCAN", "starting_structure": "a guess, made by putting other elements into another crystal's structure, and relaxing or resizing it with learned potentials"}, "ground_state": {"method": "r²SCAN", "program": "dft", "energy_above_hull_meV_per_atom": 0, "magnetic_order": "none"}, "notes_on_the_results": {"notes": ["Without the coupling, the valence edge at Γ has three levels within 32 meV. With it, the second pair of levels there lies 2.5 meV lower than the first, and the third 329 meV lower. That fits one threefold level which the crystal field has split, with a split-off energy of 326 meV, though the levels' orbitals weren't examined.", "Without the coupling, the conduction edge isn't a threefold level that lies clear of the other bands, so it gets no split-off energy."]}, "run_times": {"this_property": ["r²SCAN+SOC single point with band energies (6 atoms, 64 k-points, with a search for the band edges over many further k-points): 25 s on 16 vCPUs (AMD EPYC)."]}}